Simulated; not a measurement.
{"step": "CH3CH2CH3* → CH3CH2CH2* + H*", "face": "TaSi₂(10-12)", "about": "Part of a network of reactions for the thermal atomic layer deposition of TaSi2 on itself. The slab was cut from the crystal at rev-vdW-DF2's lattice (a = 4.800, c = 6.586 Å), and is 7.6 Å thick, with its lowest 52% of atoms held and Si outermost. In rev-vdW-DF2 it had the lowest surface energy of 24 endings of 6 low-index faces that aren't polar, each in its smallest cell, at chemical potentials midway between those of the film's equilibria with its two neighbouring solids. In rev-vdW-DF2's tests of this slab with Cl, CO and an adatom, a finer k-mesh than the energies' moved an energy of adsorption by up to 0.009 eV (0.6%), a wider cell (where the site was the same) by 0.01 eV (0.7%), and more held layers by 0.06 eV (3.8%), where the percentages are of those energies' mean size.", "method": "Plane-wave PAW DFT in our DFT code. rev-vdW-DF2 made the structures and vibrations, from starts that learned potentials proposed, and r²SCAN+rVV10, optB88-vdW and RPBE are single points on those structures. optB88-vdW is close kin to rev-vdW-DF2, so their agreement shows little, and RPBE has no dispersion, so it binds large fragments too weakly. A star marks what is adsorbed. Each fragment is alone in its cell on a clean face, where a film that grows is crowded and rough. Energies are electronic, with no zero-point energy unless they say so. The slab is Ta27Si60, with its lowest 45 atoms held, in a cell of 1.53 nm² by 25 Å, with a dipole correction. Its k-mesh is 2×2 shifted for structures and 3×3 shifted for energies, which are extrapolated from a Gaussian smearing of 0.2 eV. Each energy had a search for lower electronic states. rev-vdW-DF2's also tested for a magnet, and the other methods have spin only where it found one. Wavenumbers are with the slab held still, so by the reduced mass the stretch of a bond to one of its atoms is too low, by up to about half where that atom is much the lighter. Reactants and products are each at their lowest found, and apart, from runs that aren't among those timed here. Free molecules and solids were relaxed in rev-vdW-DF2 too, in cells and meshes of their own, and each method has one cutoff for them and the slab. Atoms count as bonded within 1.22 times the sum of their covalent radii plus 0.1 Å, and hollows of different stacking aren't told apart.", "search": "The learned potential PET-MAD began 18 scans and 40 guesses with the bonds half made, and refined the lowest, which it also tried at 24 other places. Another learned potential climbed from 32 copies of the lowest tops. DFT tried 4 of the lowest paths, and a lower one may exist. Moves between sites and conformers are taken to be faster than the step. One calculator jumped between all these structures, which is the likely cause of any warning on its trajectory's energy.", "known_errors": ["Against 15 barriers of small molecules on Ru, Rh, Ir and NiAl, derived from measurements (three are those of functionals that match molecular beams, one of them RPBE), the mean absolute error was 0.41 eV (46% of the mean size) in rev-vdW-DF2, 0.50 (55%) in r²SCAN+rVV10, 0.35 (39%) in optB88-vdW and 0.16 (18%) in RPBE. On average rev-vdW-DF2 put the 7 from the gas 0.56 eV (77%) too low, the 5 splittings on the surface 0.29 eV (31%) too low and the 3 recombinations 0.28 eV (22%) too high. In rev-vdW-DF2, 29 differences between them of over 0.2 eV (0.87 on average) were 58% off, and 86% had the right sign. So rev-vdW-DF2 missed our pass mark (0.2 eV and 25%, with differences under 50% off and 85% right in sign). RPBE met it. Trends between faces are barely tested. No measured case had a halogen, a precursor or a large ligand, or was on Mo or a silicide.", "A random 162 steps were searched again on PET-MAD alone, about three times as hard and from another seed. In rev-vdW-DF2 its top was over 0.1 eV lower (about 14% of a typical barrier) in 24, and that much higher in 11. Only 10 of the lower ones were converged saddles that lead to the products, and those were at most 0.5 eV lower.", "As a test of the program alone, VASP made r²SCAN+rVV10 single points on the same structures for 1099 steps of smaller fragments without spin. Its barriers differed from our DFT code's by a mean 0.004 eV (0.6% of their mean size), and by at most 0.03."], "outcome": "The top is a saddle that was converged on DFT's forces, with a negative curvature along its mode. DFT relaxations from its two sides gave the structures before and after it. Those could stop at 0.05 eV/Å, so either may be a shelf and no true minimum.", "top_above_the_reactants_eV": {"rev-vdW-DF2": 1.25, "r²SCAN+rVV10": 1.26, "optB88-vdW": 1.35, "RPBE": 1.54, "range": "0.29 eV, 21% of their mean size (0.10 eV without RPBE)"}, "top_above_the_free_molecule_eV": {"rev-vdW-DF2": 0.93, "r²SCAN+rVV10": 0.93, "optB88-vdW": 0.95, "RPBE": 1.69, "range": "0.76 eV, 68% of their mean size (0.02 eV without RPBE)", "signs": "agree"}, "reaction_energy_eV": {"rev-vdW-DF2": -0.2, "r²SCAN+rVV10": -0.39, "optB88-vdW": -0.1, "RPBE": 0.16, "range": "0.55 eV, 259% of their mean size (0.29 eV without RPBE)", "signs": "differ, but only by RPBE's"}, "rates": {"about": "By transition-state theory, at kT/h over the highest in free energy of the top and the two sides, with no tunnelling, diffusion or count of equivalent paths. Where two fragments meet, a constant is per site, and is to be multiplied by both coverages. The adsorbate's atoms vibrate harmonically on a rigid slab, with imaginary modes and those under 50 cm⁻¹ raised to that, which understates the entropy of what is loosely bound.", "°C": [200, 300, 400], "forward": {"rev-vdW-DF2_zero_point_change_to_the_top_eV": -0.15, "rev-vdW-DF2_prefactor_over_the_top_at_300_°C_per_s": "1.6e+11", "log10_rate_constant_per_s": {"rev-vdW-DF2": [-0.6, 1.5, 3.0], "r²SCAN+rVV10": [-0.6, 1.4, 2.9], "optB88-vdW": [-1.6, 0.7, 2.3], "RPBE": [-3.6, -1.0, 0.8], "range": [3.0, 2.5, 2.2], "range_without_RPBE": [1.0, 0.8, 0.7]}}, "backward": {"rev-vdW-DF2_zero_point_change_to_the_top_eV": -0.04, "rev-vdW-DF2_prefactor_over_the_top_at_300_°C_per_s": "1.6e+13", "log10_rate_constant_per_s": {"rev-vdW-DF2": [-2.0, 0.7, 2.7], "r²SCAN+rVV10": [-4.1, -1.0, 1.2], "optB88-vdW": [-1.8, 0.8, 2.7], "RPBE": [-1.2, 1.4, 3.2], "range": [2.9, 2.4, 2.0], "range_without_RPBE": [2.3, 1.8, 1.5]}}, "from_the_gas": {"about": "Of an ideal gas that is trapped at every collision, and then either leaves or takes this step, on 15 sites a nm².", "collisions_per_site_and_s_at_10_Pa": [12000.0, 11000.0, 10000.0], "log10_chance_per_collision": {"rev-vdW-DF2": [-12.4, -10.8, -9.6], "r²SCAN+rVV10": [-12.5, -10.8, -9.6], "optB88-vdW": [-12.6, -10.9, -9.7], "RPBE": [-20.5, -17.5, -15.3], "range": [8.1, 6.7, 5.7], "range_without_RPBE": [0.2, 0.1, 0.1]}}}, "in_rev-vdW-DF2": {"apart": {"CH3CH2CH3*": "no bond to the slab", "CH3CH2CH2*": "C to 1 Si and 1 Ta; H to 1 Ta", "H*": "H to 1 Si and 1 Ta"}, "along_the_path": {"before": {"eV_against_the_top_on_the_structures_mesh": -1.16, "parting_C8–H10_Å": 1.1, "bonded": "no bond to the slab"}, "top": {"eV_against_the_top_on_the_structures_mesh": 0.0, "parting_C8–H10_Å": 1.7, "bonded": "C to 1 Ta; H to 1 Si and 1 Ta"}, "after": {"eV_against_the_top_on_the_structures_mesh": -1.39, "parting_C8–H10_Å": 4.64, "bonded": "C to 1 Si and 1 Ta; H to 1 Ta; H to 1 Si and 1 Ta"}}, "at_the_top": {"bonds_to_the_slab_Å": {"C8–Ta(s)": [2.56], "H10–Si(s)": [1.8], "H10–Ta(s)": [1.91]}, "own_bonds_Å": {"C1–C5": 1.53, "C5–C8": 1.53}, "bader_charge_e": -0.52, "bader_charges_e": {"C1": 0.02, "C5": 0.06, "C8": -0.26}, "work_function_eV": {"clean": 4.94, "with_it": 4.63}, "d_band_centre_of_the_bonded_atoms_when_clean_eV": 0.62, "largest_move_of_a_slab_atom_Å": 0.14, "wavenumbers_cm-1": "775i 51 75 85 172 177 234 326 392 650 725 780 863 958 1000 1044 1105 1163 1253 1314 1360 1400 1418 1442 1448 1527 2892 2919 2929 2942 2984 2987 3003", "structure_Å": "C1 0.00 0.00 3.12; H2 0.08 -0.98 3.61; H3 -0.50 0.69 3.81; H4 -0.66 -0.12 2.24; C5 1.37 0.54 2.72; H6 1.94 0.78 3.64; H7 1.25 1.50 2.18; C8 2.23 -0.43 1.90; H9 3.28 -0.11 1.89; H10 0.99 -1.00 0.87; H11 2.21 -1.44 2.35; Ta(s) 2.10 -0.65 -0.64; Si(s) -0.25 -1.88 -0.09"}}, "notes": ["In RPBE the reactant lies above the free molecule at this structure, so that method's rates here mean little.", "No barrier was sought between the gas and its adsorbed state."], "run_times": ["a search for a fragment's poses with the learned potential PET-MAD (98 atoms): 663 s on 16 vCPUs (Intel Xeon).", "a search for a step's saddles with the learned potential PET-MAD (98 atoms): 1,494 s on 16 vCPUs (AMD EPYC).", "rev-vdW-DF2 search for a saddle and its ends in our DFT code, with the learned potential PET-MAD choosing the steps, 2 runs (98 atoms): 1,980 to 2,962 s each on 16 vCPUs (Intel Xeon).", "rev-vdW-DF2 relaxation of a slab in our DFT code (87 atoms): 36 s on 16 vCPUs (AMD EPYC).", "rev-vdW-DF2 single point on a slab in our DFT code, with a search for lower electronic states, 3 runs (87 to 98 atoms): 24 to 582 s each on 16 vCPUs (AMD EPYC, Intel Xeon).", "r²SCAN+rVV10 single point on a slab in our DFT code, with a search for lower electronic states, 2 runs (87 to 98 atoms): 135 to 333 s each on 16 vCPUs (AMD EPYC, Intel Xeon).", "optB88-vdW single point on a slab in our DFT code, with a search for lower electronic states, 2 runs (87 to 98 atoms): 43 to 175 s each on 16 vCPUs (AMD EPYC, Intel Xeon).", "RPBE single point on a slab in our DFT code, with a search for lower electronic states, 2 runs (87 to 98 atoms): 48 to 91 s each on 16 vCPUs (AMD EPYC, Intel Xeon).", "searches for saddles and their ends with a learned potential, and not DFT (98 atoms): 18 s on one shared H100.", "rev-vdW-DF2 force constants of an adsorbate by finite differences in our DFT code, 2 runs (98 atoms): 891 to 1,982 s each on 16 vCPUs (Intel Xeon)."]}